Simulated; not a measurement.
{"formula": "Co3S4", "space_group": "Fd-3m", "property": "effective masses", "method": {"name": "r²SCAN without spin–orbit coupling or phonons, as the bare bands' conductivity masses, averaged over each edge's carriers at 300 K", "program": "The DFT code and BoltzTraP2 26.3.1", "known_error": "We have no test on magnets, whose masses depend strongly on the functional."}, "notes": ["The distance to the next band is the least at one k-point, among the states within 0.1 eV of the edge.", "The moments are held in their order, which a real crystal may have lost at 300 K. Another order, even of nearly the same energy, can halve or double a heavy mass.", "Coordinates of k are in the reciprocal axes of the conventional cell.", "The remaining notes are on the crystal's structure and ground state.", "r²SCAN's large moments can open a gap in a chalcogenide or pnictide of Fe, Co or Ni that is really a metal, as FeSe is, though a real gap may also be over twice as wide.", "r²SCAN can choose the wrong magnetic order, or give one to a crystal that really has none."], "caution": "Some of these results are doubtful; see the notes after them.", "values": {"electron_mass_mₑ": 1.3, "electron_density_of_states_mass_mₑ": 5.5, "effective_density_of_conduction_states_at_300_K_per_cm3": 3.2e+20, "conduction_bottom_at": "near k = (1, 0.08, 0.08)", "distance_to_the_next_conduction_band_of_its_spin_eV": 0.0, "hole_mass_mₑ": 1.2, "hole_density_of_states_mass_mₑ": 8.5, "effective_density_of_valence_states_at_300_K_per_cm3": 6.2e+20, "valence_top_at": "L", "distance_to_the_next_valence_band_of_its_spin_eV": 0.0}, "structure": {"origin_choice": 2, "cell": {"a": 9.446}, "sites": [["Co", "8a", 0.125, 0.125, 0.125], ["Co", "16d", 0.5, 0.5, 0.5], ["S", "32e", 0.2618, 0.2618, 0.2618]], "relaxed_in": "r²SCAN", "starting_structure": "a measured one from the Crystallography Open Database"}, "ground_state": {"method": "r²SCAN", "program": "dft", "energy_above_hull_meV_per_atom": 0, "magnetic_order": "antiferromagnetic"}, "notes_on_the_results": {"notes": ["Two bands of one spin meet at the valence top.", "HSE06 puts the valence top near k = (0.33, 0.33, 0.33), so the holes' masses may differ from these.", "The gap of these bands, 0.48 eV, is well under HSE06's, 1.58, but HSE06 can overstate the gaps of such compounds, so either may be the nearer.", "The real crystal may be a metal, without these band edges."]}, "run_times": {"this_property": ["r²SCAN single point with band energies, 2 runs (14 atoms, 6×6×6 k-mesh, spin-polarised): 23 s (bands at 2 k-points) and 71 s (bands at 16 k-points) on 4 vCPUs.", "r²SCAN single point with band energies, 5 runs (14 atoms, 6×6×6 k-mesh, spin-polarised): from 38 s (bands at 91 k-points) to 1.8 min (bands at 320 k-points) on 16 vCPUs, summing to 5.7 min.", "BoltzTraP2, band interpolation and Boltzmann transport (14 atoms, 14 bands, 410 irreducible k-points): 15 s on 4 vCPUs (Intel Xeon).", "Together these used 99 vCPU-minutes."]}}